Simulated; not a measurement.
{"formula": "SnSiF6", "space_group": "Fm-3m", "property": "surface energy and band edges", "of": {"face": "(1 0 0)", "termination": "F, with SnSiF4 at 1.70 Å beneath it as cut"}, "method": {"name": "r²SCAN on a slab, with HSE06 for the band edges that are marked so", "program": "dft", "known_error": "In our tests on ten faces, ionisation energies were on average 0.4 eV off in HSE06 and 0.8 in r²SCAN, and up to 1.1 and 1.7 too low (MgO), and seven faces' affinities 0.3 and 0.4 eV off on average, and up to 0.9 and 1.2; the surface energy is untested."}, "notes": ["The band edges are the crystal's own, and leave out the face's states in the gap.", "The cut breaks 6.0 Sn–F (2.40 Å) bonds per nm², for the two new faces together.", "The slab is bare and stoichiometric. A learned potential (PET-OMat) chose its cut and starting positions, from which r²SCAN relaxed it, with its middle held. A reconstruction may have been missed.", "The values leave out spin–orbit coupling.", "The remaining notes are on the crystal's structure and ground state.", "The gap of a halide in r²SCAN is typically 25 to 35% too narrow, by our tests."], "caution": "Some of these results are doubtful; see the notes after them.", "values": {"surface_energy_J_per_m2": 0.11, "ionisation_energy_eV": 8.42, "electron_affinity_eV": 3.1, "ionisation_energy_hse06_eV": 8.9, "electron_affinity_hse06_eV": 2.78, "gap_at_face_eV": 5.01, "filled_surface_states_above_valence_top_eV": 0.31, "tensile_surface_stress_averaged_over_directions_N_per_m": 0.8, "outer_atoms_move_out_from_slab_middle_A": {"F": -0.3}}, "structure": {"cell": {"a": 8.188}, "sites": [["Sn", "4a", 0, 0, 0], ["Si", "4b", 0.5, 0.5, 0.5], ["F", "24e", 0.293, 0, 0]], "relaxed_in": "r²SCAN", "starting_structure": "a calculated one from the Alexandria database", "slab": {"atoms": 40, "thickness_A": 20.5, "surface_cell": {"a": 5.79, "b": 5.79, "gamma": 90.0}}}, "ground_state": {"method": "r²SCAN", "program": "dft", "energy_above_hull_meV_per_atom": 58, "magnetic_order": "none"}, "notes_on_the_results": {"notes": ["The face is weakly bound and r²SCAN lacks long-range dispersion forces, so its surface energy may be too low.", "The remaining notes are on the crystal's structure and ground state.", "The crystal lies 58 meV per atom above another structure of this formula, one built by analogy with a form of SnGeF₆, in space group C2/c."]}, "run_times": {"this_property": ["The learned potential PET-OMat, first guess at the structure, which DFT may not use (8 atoms): 10 s on 4 vCPUs (AMD EPYC).", "The learned potential PET-OMat, screening and relaxations of candidate slabs, 3 runs (at most 128 atoms): from 2.8 min (1 face) to 10 min (9 faces) on 16 vCPUs, summing to 16 min.", "r²SCAN relaxation in a fixed cell (24 atoms, 9 k-points, cell with vacuum, 6 steps): 31 s on 4 vCPUs (Intel Xeon).", "r²SCAN relaxation in a fixed cell, 5 runs (cell with vacuum): from 11 s (32 atoms, 6 k-points, 6 steps) to 75 s (80 atoms, 6 k-points, 9 steps) on 16 vCPUs, summing to 3.1 min.", "r²SCAN single point, 7 runs: from 9 s (8 atoms, 108 k-points) to 46 s (40 atoms, 16 k-points, cell with vacuum) on 4 vCPUs (Intel Xeon), summing to 2.8 min.", "r²SCAN single point, 4 runs (cell with vacuum): from 9 s (48 atoms, 6 k-points) to 36 s (80 atoms, 8 k-points) on 16 vCPUs (Intel Xeon), summing to 99 s.", "r²SCAN single point with band energies, 3 runs (cell with vacuum): from 35 s (40 atoms, 16 k-points, bands at 17 k-points) to 2.1 min (80 atoms, 8 k-points, bands at 18 k-points) on 16 vCPUs (Intel Xeon), summing to 4.0 min.", "r²SCAN single point with band energies (8 atoms, 4×4×4 k-mesh, bands at 1 k-point): 6 s on 4 vCPUs (Intel Xeon).", "HSE06 single point, 3 runs: from 6 s (8 atoms, 4×4×4 k-mesh) to 2.0 min (48 atoms, 6 k-points, cell with vacuum) on 16 vCPUs, summing to 2.4 min.", "Together these used 7.5 vCPU-hours.", "These runs were for 3 cuts of its faces together."]}}